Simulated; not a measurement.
{"formula": "C7H11NOS", "space_group": "P-1", "property": "orbital make-up of the electronic states", "method": {"name": "r²SCAN+rVV10, with Löwdin's projections of the states", "program": "our DFT code", "known_error": "In our tests on 61 crystals, our DFT code and VASP agreed within 0.05 eV on a centre and 1 point on a share nine times in ten, but another choice of orbitals often changes a share by 10 to 60% of itself, and typically moves a centre by 0.1 eV, or by 0.3 for an early metal's d and 0.7 for a metal's p."}, "notes": ["Our DFT code projects the states on free atoms' orbitals, made orthogonal by Löwdin's method, and our own script averages over energy, so counts and shares are approximate.", "A shell's centre is the mean energy of the middle 80% of its filled states, over all its element's atoms, and its marks are the means around their 10% and 90% points. Its count includes its share of the bonds, so a formally empty shell has one too.", "Energies are from the valence-band top, and states are counted down to −12 eV. A shell may have gaps between its marks, so its centre is a mean and needn't be a level. Weight in a distant band can pull a mark far out, and the centre too.", "The shares of the highest filled and the lowest empty state are means over any states that are degenerate with them. Those within 0.3 eV can differ, since a flatter band nearby can outweigh that state.", "The rest of the states lies in shells that aren't named, such as most elements' outer s, or in no orbital, as between the atoms.", "The remaining notes are on the crystal's structure and ground state.", "In a crystal of molecules, the gap in r²SCAN+rVV10 was typically 35 to 45% narrower than by G₀W₀ in our tests."], "caution": "Some of these results are doubtful; see the notes after them.", "values": {"filled_shells": {"C 2p": {"electrons_per_atom": 2.8, "centre_eV": -5.21, "lower_mark_eV": -8.9, "upper_mark_eV": -2.8}, "H 1s": {"electrons_per_atom": 0.7, "centre_eV": -5.65, "lower_mark_eV": -10.1, "upper_mark_eV": -2.7}, "O 2p": {"electrons_per_atom": 4.7, "centre_eV": -3.31, "lower_mark_eV": -6.8, "upper_mark_eV": -0.9}, "N 2p": {"electrons_per_atom": 3.7, "centre_eV": -5.45, "lower_mark_eV": -10.0, "upper_mark_eV": -0.9}, "S 3p": {"electrons_per_atom": 4.1, "centre_eV": -2.14, "lower_mark_eV": -6.4, "upper_mark_eV": -0.1}}, "shares_within_0.3_eV_of_the_valence_band_top_percent": {"S 3p": 82, "C 2p": 8, "H 1s": 5, "O 2p": 1, "the rest": 3}, "shares_within_0.3_eV_of_the_conduction_band_bottom_percent": {"C 2p": 29, "S 3p": 28, "H 1s": 11, "O 2p": 3, "N 2p": 2, "the rest": 28}, "shares_of_the_highest_filled_state_percent": {"S 3p": 83, "C 2p": 9, "H 1s": 5, "O 2p": 1, "the rest": 3}, "shares_of_the_lowest_empty_state_percent": {"S 3p": 34, "C 2p": 21, "H 1s": 10, "the rest": 35}}, "structure": {"cell": {"a": 5.44, "b": 6.192, "c": 10.877, "alpha": 102.76, "beta": 90.19, "gamma": 100.42}, "sites": [["C", "2i", 0.0387, 0.3434, 0.1602], ["C", "2i", 0.0622, 0.0467, 0.8138], ["C", "2i", 0.1287, 0.2528, 0.3722], ["C", "2i", 0.1309, 0.1788, 0.2281], ["C", "2i", 0.1862, 0.1093, 0.6963], ["C", "2i", 0.1995, 0.7838, 0.9119], ["C", "2i", 0.4397, 0.2629, 0.7212], ["H", "2i", -0.0248, 0.1862, 0.8626], ["H", "2i", -0.002, 0.4921, 0.2261], ["H", "2i", 0.0563, 0.1872, 0.6509], ["H", "2i", 0.171, 0.4042, 0.0944], ["H", "2i", 0.1842, 0.4346, 0.4064], ["H", "2i", 0.2504, 0.1693, 0.4184], ["H", "2i", 0.319, 0.1554, 0.2006], ["H", "2i", 0.3904, 0.114, 0.9431], ["H", "2i", 0.422, 0.8199, 0.2443], ["H", "2i", 0.4276, 0.4144, 0.7931], ["H", "2i", 0.4941, 0.6877, 0.3648], ["O", "2i", 0.3357, 0.704, 0.9746], ["N", "2i", 0.2382, 0.9974, 0.8992], ["S", "2i", 0.1914, 0.8387, 0.5882]], "relaxed_in": "r²SCAN+rVV10", "starting_structure": "a measured one from the Crystallography Open Database"}, "ground_state": {"method": "r²SCAN+rVV10", "program": "our DFT code", "energy_above_hull_meV_per_atom": 103, "magnetic_order": "none"}, "notes_on_the_results": {"notes": ["What a shell has below the lowest energy that is counted, as in the 2s bands of N, O and F, is left out, so its count can be short. That limit may run through a band here, so the marks and centres of H 1s may depend on it.", "The remaining notes are on the crystal's structure and ground state.", "Its volume ends 7% smaller than in the measured structure from which it began. The calculation leaves out thermal and zero-point expansion."]}, "run_times": {"this_property": ["Our DFT code, r²SCAN+rVV10 single point with density of states (42 atoms, 75 k-points, 660-point k-mesh for the density of states): 61 s on 16 vCPUs (AMD EPYC)."]}}